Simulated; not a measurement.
{"formula": "FeAl", "space_group": "Cm", "property": "Bader charges", "method": {"name": "r²SCAN, with Bader's analysis of the density", "program": "our DFT code", "known_error": "In our tests on over 100 crystals, our DFT code's and VASP's mean charges of an element differed by 0.01 e in the median, and by about 0.3 e at most, in perchlorates, where our DFT code's match a calculation with all the electrons."}, "notes": ["Sites are numbered by element in the order of the structure's list, and are given only where an element's atoms differ by 0.05 e or more.", "A Bader charge is not an oxidation state: in a salt it's usually smaller, and in an alloy it also counts how the atoms share the space.", "Our own script averages the atoms' charges, and gives any maximum of the density on a bond between two like atoms of a non-metal or metalloid to those atoms.", "Electrons between the atoms, as in an electride, count as an atom's unless the density has a maximum there.", "The remaining notes are on the crystal's structure and ground state.", "r²SCAN puts the magnetic metals Cr, Fe and Co too low in energy beside many of their compounds, so one that has been made can seem unstable, most of all where that element is among its competing phases.", "r²SCAN can give a metal moments that are too large, or that the real one lacks, and can choose the wrong order."], "structure": {"cell": {"a": 8.989, "b": 2.957, "c": 6.214, "beta": 110.2}, "sites": [["Fe", "2a", 0, 0, 0], ["Fe", "2a", 0.0229, 0, 0.5036], ["Fe", "2a", 0.3673, 0, 0.1867], ["Al", "2a", 0.3565, 0, 0.6655], ["Al", "2a", 0.675, 0, 0.3123], ["Al", "2a", 0.6784, 0, 0.8566]], "relaxed_in": "r²SCAN", "starting_structure": "a calculated one from the Alexandria database"}, "values": {"mean_charges_e": {"Fe": -1.05, "Al": 1.05}, "charges_of_unlike_sites_e": {"Fe1": -1.43, "Fe2": -1.17, "Fe3": -0.54, "Al1": 0.88, "Al2": 1.12, "Al3": 1.14}, "mean_basin_volumes_Å3": {"Fe": 16.3, "Al": 9.6}}, "ground_state": {"method": "r²SCAN", "program": "our DFT code", "energy_above_hull_meV_per_atom": 43, "magnetic_order": "antiferromagnetic"}, "notes_on_the_results": {"notes": ["The remaining notes are on the crystal's structure and ground state.", "Another structure of this formula, one built by analogy with a form of FeGa, in space group R-3m, lies 32 meV per atom below the crystal."]}, "run_times": {"this_property": ["Our DFT code, r²SCAN single point with Bader charges (12 atoms, 576 k-points, spin-polarised): 52 s on 16 vCPUs (AMD EPYC)."]}}